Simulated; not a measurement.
{"formula": "Cs2LiScCl6", "space_group": "R-3m", "property": "point defect", "of": {"defect": "Cr on Sc's site", "site_is_one_of": [["Sc", "3a", 0, 0, 0], ["Sc", "3b", 0, 0, 0.5]]}, "method": {"name": "r²SCAN+rVV10 supercell at one k-point, searched from several starting structures in PBEsol, corrected for its size, and set against HSE06's band edges", "program": "VASP 6.6.1, with our DFT code for the band edges and the permittivity, and pydefect 0.10.1 for the correction", "known_error": "Twenty-nine levels of Ti to Cu, nearly all in tetrahedral semiconductors, were 0.2 eV from measured ones on average, but both in gaps of over 3.5 eV were 0.8 too high; formation energies were 0.5 eV off for Schottky and Frenkel pairs, nearly all in halides, and a like calculation of neutral oxygen vacancies was 0.8 eV off."}, "notes": ["Charges from +3 to −3 were calculated, in a supercell of 60 atoms whose images lie 12.5 Å apart. There, at one mean-value k-point, away from Γ, VASP relaxed 44 defect structures with PBEsol, and then, with r²SCAN+rVV10, the best at each charge that the defect held. A relaxation stops, often at its first step in the second functional, once it is predicted to gain under 4 meV more in the first or 8 meV in the second, and that gain is counted. One that runs out of steps may have up to 50 meV left. The size correction (after Kumagai and Oba) uses a static permittivity of 7.4 to 8.5 by axis.", "Only the nearest neighbours are listed, so longer bonds may be left out.", "The remaining notes are on the crystal's structure and ground state.", "The gap of a halide in r²SCAN+rVV10 is typically 25 to 35% too narrow, by our tests."], "caution": "Some of these results are doubtful; see the notes after them.", "values": {"stable_charges": null, "transition_levels": null, "formation_energy_with_fermi_level_at_valence_band_top_eV": null, "formation_energy_with_fermi_level_in_mid_gap_eV": null}, "structure": {"cell": {"a": 7.224, "c": 35.647}, "sites": [["Cs", "6c", 0, 0, 0.1261], ["Cs", "6c", 0, 0, 0.2893], ["Li", "6c", 0, 0, 0.4109], ["Sc", "3a", 0, 0, 0], ["Sc", "3b", 0, 0, 0.5], ["Cl", "18h", 0.1588, 0.8412, 0.4583], ["Cl", "18h", 0.1627, 0.8373, 0.0401]], "relaxed_in": "r²SCAN+rVV10", "starting_structure": "a measured one from the Crystallography Open Database"}, "ground_state": {"method": "r²SCAN+rVV10", "program": "our DFT code", "energy_above_hull_meV_per_atom": 0, "magnetic_order": "none"}, "notes_on_the_results": {"notes": ["The band edges are HSE06's, by our DFT code, 5.4 eV apart. Aligned by the mean electrostatic potential, HSE06's valence-band top lies 0.57 eV below r²SCAN+rVV10's, and its conduction-band bottom 0.54 eV above r²SCAN+rVV10's, whose gap is 4.31 eV with the supercell's settings. Unless it is said below, a deep level stays put while those edges move, so its depth changes by that edge's shift.", "The defect's levels aren't settled, since at a charge of +3, +2, −2 and −3 a run didn't finish or didn't settle.", "The study goes on without counting those runs of the defect, so none of the numbers below is settled. That leaves no calculated state at a charge of +3, +2, −2 and −3, though one there may be stable. It may lie far lower, so any formation energy below may be far too high, and any charge beyond those that were calculated is a guess. As the Fermi level rises through the gap, the defect's charge goes from +1 to 0, then −1. (+1/0) lies 0.61 eV above the valence-band top and 4.80 eV below the conduction-band bottom. (0/−1) lies 3.79 eV above the valence-band top and 1.62 eV below the conduction-band bottom.", "At a charge of +1, with two unpaired electrons and 90% of the atoms' spin on one Cr, it has 6 Cl at 2.31 Å, where Sc had 6 Cl at 2.49 Å. At a charge of 0, with three unpaired electrons and 98% of the atoms' spin on one Cr, it has 6 Cl at 2.38 Å, where Sc had 6 Cl at 2.49 Å. At a charge of −1, with four unpaired electrons and 98% of the atoms' spin on one Cr, it has 6 Cl at 2.40 to 2.57 Å, where Sc had 6 Cl at 2.49 Å.", "Formation energy, not settled: 0.23 eV with the Fermi level in mid-gap (−0.38 eV at the valence-band top and −1.39 eV at the conduction-band bottom), under the conditions of growth that favour the defect most, with chemical potentials, counted from the elements at 0 K, of −0.07 eV for Cr and −3.82 eV for Sc, in equilibrium with solid Cs₂LiCrCl₆ from Alexandria. Where the energy is below zero, the defect would form until it had moved the Fermi level.", "At a charge of −1 the defect can capture a hole from the valence-band top, which frees 3.79 eV. Its luminescence isn't settled, since its levels aren't, so these numbers are only for information. The atoms then move, by 3.8 amu^½ Å in mass-weighted distance, and give 1.11 eV to phonons, so the emission peaks at 2.68 eV. Of that relaxation, 0.34 eV is the correction for the cell's size, mostly for the ions' polarisation beyond it. The motion and its forces are only those within the cell. By the forces that set off that motion, the phonons' mean energy is 32 meV, and so the Huang–Rhys factor is 35. That makes the band 0.44 eV wide at half its height in the cold, and 0.60 eV at 300 K. The two states' parabolas cross 1.6 eV up, which is the classical barrier to capture without light. Any error in HSE06's gap passes into these energies.", "At a charge of +2, +1, −1, −2 and −3 at least one starting structure didn't settle, or rearranged the whole cell, and is left out. It didn't settle on every site, so a lower one may have been missed. Where Cr has a partly filled d or f shell, its levels are less sure, since r²SCAN misplaces such a shell."]}, "run_times": {"this_property": ["Our DFT code, r²SCAN single point, 2 runs (20 atoms): 8 s (25 k-points) and 22 s (108 k-points) on 4 vCPUs (AMD EPYC).", "Our DFT code, r²SCAN single point with band energies (20 atoms, 25 k-points, bands at 26 k-points): 11 s on 16 vCPUs (AMD EPYC).", "Our DFT code, r²SCAN single point with band energies (20 atoms, 25 k-points, bands at 3 k-points): 10 s on 4 vCPUs (AMD EPYC).", "Our DFT code, HSE06 single point (20 atoms, 16 k-points): 31 s on 16 vCPUs (AMD EPYC).", "Our DFT code, r²SCAN single point with band energies (20 atoms, 32 k-points, bands at 4 k-points): 24 s on 4 vCPUs (Intel Xeon).", "Our DFT code, r²SCAN DFPT Γ-point phonons, permittivity and Born charges with their ground state (20 atoms, 25 k-points, further k-points of its own for the field's response): 31 s on 16 vCPUs (AMD EPYC).", "pydefect, finite-size charge corrections, 30 runs: 2 to 3 s each on 4 vCPUs, summing to 71 s.", "Its runs, timed or not, include those on the perfect crystal, and any on an element, but not those behind its hull of competing phases."]}}